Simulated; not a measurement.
{"formula": "Ba2AuGaTe5", "space_group": "Cmc2_1", "property": "orbital make-up of the electronic states", "method": {"name": "r²SCAN+rVV10, with Löwdin's projections of the states", "program": "our DFT code", "known_error": "In our tests on 61 crystals, our DFT code and VASP agreed within 0.05 eV on a centre and 1 point on a share nine times in ten, but another choice of orbitals often changes a share by 10 to 60% of itself, and typically moves a centre by 0.1 eV, or by 0.3 for an early metal's d and 0.7 for a metal's p."}, "notes": ["Our DFT code projects the states on free atoms' orbitals, made orthogonal by Löwdin's method, and our own script averages over energy, so counts and shares are approximate.", "A shell's centre is the mean energy of the middle 80% of its filled states, over all its element's atoms, and its marks are the means around their 10% and 90% points. Its count includes its share of the bonds, so a formally empty shell has one too.", "Energies are from the Fermi level, and states are counted down to −12 eV, or −17 for Ba 5p, Ga 4s, Ga 4p, Te 5s and Te 5p. A shell may have gaps between its marks, so its centre is a mean and needn't be a level. Weight in a distant band can pull a mark far out, and the centre too.", "Densities of states are of both spins, and are converged to about 5%, except beside narrow peaks and in dips. Those at the Fermi level are averaged over about 0.1 eV, so beside a steep edge they take in its tail.", "The rest of the states lies in shells that aren't named, such as most elements' outer s, or in no orbital, as between the atoms. Most metals' empty p shells aren't projected on, so their neighbours' counts and shares take in part of that weight.", "The empty d shell of Ba is projected on for the shares, and not for the counts.", "The d shell of Ba is wide enough to take in part of the neighbours' states, so its weight at the Fermi level can be too high.", "These states are calculated without spin–orbit coupling, which would split Au 5d, Ba 5p and Te 5p."], "caution": "The crystal's structure or ground state is in some doubt; see the notes after the results.", "structure": {"cell": {"a": 4.386, "b": 22.654, "c": 12.245}, "sites": [["Ba", "4a", 0, 0.054, 0], ["Ba", "4a", 0, 0.1763, 0.3694], ["Au", "4a", 0, 0.1933, 0.7911], ["Ga", "4a", 0, 0.4094, 0.1315], ["Te", "4a", 0, 0.0422, 0.7211], ["Te", "4a", 0, 0.293, 0.1456], ["Te", "4a", 0, 0.3244, 0.4378], ["Te", "4a", 0, 0.3678, 0.6642], ["Te", "4a", 0, 0.4393, 0.9256]], "relaxed_in": "r²SCAN+rVV10", "starting_structure": "a calculated one from the Alexandria database"}, "values": {"filled_shells": {"Ba 5p": {"electrons_per_atom": 6.0, "centre_eV": -14.07, "lower_mark_eV": -14.4, "upper_mark_eV": -13.2}, "Au 5d": {"electrons_per_atom": 9.7, "centre_eV": -4.56, "lower_mark_eV": -5.6, "upper_mark_eV": -3.1}, "Ga 4s": {"electrons_per_atom": 1.2, "centre_eV": -7.58, "lower_mark_eV": -12.2, "upper_mark_eV": -4.6}, "Ga 4p": {"electrons_per_atom": 2.0, "centre_eV": null, "lower_mark_eV": null, "upper_mark_eV": -2.2}, "Te 5s": {"electrons_per_atom": 1.8, "centre_eV": -11.46, "lower_mark_eV": -12.8, "upper_mark_eV": -8.1}, "Te 5p": {"electrons_per_atom": 4.7, "centre_eV": -2.9, "lower_mark_eV": -5.6, "upper_mark_eV": -1.4}}, "states_at_the_fermi_level_per_eV_per_atom": 0.14, "mean_states_per_eV_per_atom_in_ranges_from_the_fermi_level": {"−1.5 to 0 eV": 0.25, "−0.3 to 0 eV": 0.14, "0 to 0.3 eV": 0.22, "0 to 1.5 eV": 0.37}, "shares_at_the_fermi_level_percent": {"Te 5p": 63, "Au 5d": 10, "Ba 5d": 9, "Te 5s": 3, "Ga 4s": 3, "Ga 4p": 2, "the rest": 9}, "states_at_the_fermi_level_per_eV_per_atom_of_its_element": {"Ba 5d": 0.058, "Au 5d": 0.13, "Ga 4s": 0.038, "Ga 4p": 0.023, "Te 5s": 0.008, "Te 5p": 0.16}}, "ground_state": {"method": "r²SCAN+rVV10", "program": "our DFT code", "energy_above_hull_meV_per_atom": 105, "magnetic_order": "none"}, "notes_on_the_results": {"notes": ["Part of Ga 4p lies far down, among the s bands, which pull its lower mark down to −11.8 eV, and can pull its centre too, which comes out at −5.49 eV, so neither is given as a value.", "Within 1.5 eV of the Fermi level the density of states, per eV and atom and averaged over about 0.1 eV, is highest (0.86) at the lower end of that range. Within 1.5 eV of the Fermi level it is lowest (0.074) at −0.65 eV.", "The remaining notes are on the crystal's structure and ground state.", "The crystal's relaxation moved far from the starting structure.", "The ground state's bands, in r²SCAN+rVV10, touch or overlap only slightly, and that functional can close a real gap."]}, "run_times": {"this_property": ["Our DFT code, r²SCAN+rVV10 single point with density of states, 2 runs (18 atoms, 192 k-points, 1,350-point k-mesh for the density of states): 5.6 to 6.0 min each on 16 vCPUs (AMD EPYC).", "Of these, the runs added for the analysis of the shells (methods run: r²SCAN+rVV10) used 90 vCPU-minutes.", "Of these, the runs added for the analysis of the Fermi level (methods run: r²SCAN+rVV10) used 95 vCPU-minutes.", "A calculation may also rest on runs that weren't added for it."]}}